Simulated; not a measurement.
{"formula": "LaRuPd2Ga4", "space_group": "R-3m", "property": "orbital make-up of the electronic states", "method": {"name": "r²SCAN, with Löwdin's projections of the states", "program": "our DFT code", "known_error": "In our tests on 61 crystals, our DFT code and VASP agreed within 0.05 eV on a centre and 1 point on a share nine times in ten, but another choice of orbitals often changes a share by 10 to 60% of itself, and typically moves a centre by 0.1 eV, or by 0.3 for an early metal's d and 0.7 for a metal's p."}, "notes": ["Our DFT code projects the states on free atoms' orbitals, made orthogonal by Löwdin's method, and our own script averages over energy, so counts and shares are approximate.", "A shell's centre is the mean energy of the middle 80% of its filled states, over all its element's atoms, and its marks are the means around their 10% and 90% points. Its count includes its share of the bonds, so a formally empty shell has one too.", "Energies are from the Fermi level, and states are counted down to −12 eV, or −17 for La 5d, Ga 4s and Ga 4p. A shell may have gaps between its marks, so its centre is a mean and needn't be a level. Weight in a distant band can pull a mark far out, and the centre too.", "Densities of states are of both spins, and are converged to about 5%, except beside narrow peaks and in dips. Those at the Fermi level are averaged over about 0.1 eV, so beside a steep edge they take in its tail.", "The rest of the states lies in shells that aren't named, such as most elements' outer s, or in no orbital, as between the atoms. Most metals' empty p shells aren't projected on, so their neighbours' counts and shares take in part of that weight.", "The d shell of La is wide enough to take in part of the neighbours' states, so its weight in the filled states and at the Fermi level can be too high.", "The f shell of La is empty in the free atom, so its count is mixed in from other states, and its weight in the filled states and at the Fermi level depends much on the projection."], "values": {"filled_shells": {"La 5d": {"electrons_per_atom": 2.1, "centre_eV": -1.99, "lower_mark_eV": -6.2, "upper_mark_eV": -0.4}, "La 4f": {"electrons_per_atom": 0.1, "centre_eV": -1.34, "lower_mark_eV": -4.6, "upper_mark_eV": -0.1}, "Ru 4d": {"electrons_per_atom": 7.6, "centre_eV": -2.37, "lower_mark_eV": -5.5, "upper_mark_eV": -0.8}, "Pd 4d": {"electrons_per_atom": 9.2, "centre_eV": -3.74, "lower_mark_eV": -5.5, "upper_mark_eV": -2.1}, "Ga 4s": {"electrons_per_atom": 1.1, "centre_eV": -6.93, "lower_mark_eV": -9.4, "upper_mark_eV": -2.4}, "Ga 4p": {"electrons_per_atom": 2.0, "centre_eV": -3.48, "lower_mark_eV": -7.8, "upper_mark_eV": -0.7}}, "states_at_the_fermi_level_per_eV_per_atom": 0.42, "mean_states_per_eV_per_atom_in_ranges_from_the_fermi_level": {"−1.5 to 0 eV": 0.53, "−0.3 to 0 eV": 0.43, "0 to 0.3 eV": 0.46, "0 to 1.5 eV": 0.46}, "shares_at_the_fermi_level_percent": {"Ga 4p": 32, "Ru 4d": 23, "La 5d": 16, "Pd 4d": 13, "Ga 4s": 5, "La 4f": 5, "the rest": 6}, "states_at_the_fermi_level_per_eV_per_atom_of_its_element": {"La 5d": 0.56, "La 4f": 0.16, "Ru 4d": 0.78, "Pd 4d": 0.23, "Ga 4s": 0.042, "Ga 4p": 0.27}}, "structure": {"cell": {"a": 4.245, "c": 27.306}, "sites": [["La", "3a", 0, 0, 0], ["Ru", "3b", 0, 0, 0.5], ["Pd", "6c", 0, 0, 0.2325], ["Ga", "6c", 0, 0, 0.135], ["Ga", "6c", 0, 0, 0.4051]], "relaxed_in": "r²SCAN", "starting_structure": "a calculated one from the Alexandria database"}, "ground_state": {"method": "r²SCAN", "program": "our DFT code", "energy_above_hull_meV_per_atom": 77, "magnetic_order": "none"}, "notes_on_the_results": {"notes": ["Within 1.5 eV of the Fermi level the density of states, per eV and atom and averaged over about 0.1 eV, is highest (0.84) at −1.30 eV. It stays above half of that from −2.93 to −0.63 eV, which reaches beyond those 1.5 eV. Within 1.5 eV of the Fermi level it is lowest (0.28) at +0.55 eV."]}, "run_times": {"this_property": ["Our DFT code, r²SCAN single point with density of states (8 atoms, 10×10×10 k-mesh, 18×18×18 k-mesh for the density of states): 31 s on 16 vCPUs (AMD EPYC)."]}}